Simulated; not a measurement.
{"material": "amorphous Ga₀.₉Mg₀.₁O₁.₄₅ on Ge", "family": "amorphous insulators on silicon, germanium and other cubic channels", "design": {"channel": "Ge", "host": "Ga", "guest": "Mg", "share": 0.1, "nitrogen": 0}, "what": "one cell of amorphous Ga₀.₉Mg₀.₁O₁.₄₅", "formula": "Ga46Mg5O74", "method": "Quenched from the melt with the learned potential PET-MAD, which also gave the vibrations, and relaxed with its cell in r²SCAN (our DFT code). The gap with vibrations is from one snapshot, so its difference from the gap at rest is noisy. A gap is at Γ. It passes over one filled level for every 20 anions, and up to as many empty ones that are spread over fewer than ten atoms. The optical permittivity is from r²SCAN in VASP.", "check_against_measurements": {"summary": "This method failed its check, against internal photoemission from one group on 12 channels and photoemission from seven groups on silicon. Between channels, a change in the insulator's conduction edge over the channel's valence edge was 0.68 eV off (root mean square), where 0.5 was allowed and predicting no change gives 0.70. A change of insulator was 0.69 eV off for electrons, against 0.64, and 0.87 for holes, against 0.92. Without silica, both were about twice as far off as predicting no change. Against internal photoemission, the conduction edges of insulators other than silica lay 0.5 eV too low on silicon, on average, and 0.5 eV too high on germanium. Barriers for holes were 0.7 eV too high on average, and Al₂O₃'s and HfO₂'s on silicon 0.9 to 2.3 eV too high. Nine of the alloy channels weren't compared, SiGe among them. The channel's gap, which the barrier for electrons subtracts, is unchecked, as are the density, the permittivity and the bonds.", "properties": {}}, "caveats": ["By our own rule, a cell is partly crystallised if its cations' strongest Bragg peak is over half a perfect crystal's. Glassy ones have 0.15 to 0.4 of it, and some lie between.", "The hybrid's gaps of these glasses can miss those of real films by about 2 eV either way. Silica's is 9.9 eV against a measured 8.9 (Afanas'ev and Stesmans, 2000)."], "quench_ps": 15.0, "partly_crystallised": false, "density_g_cm3": 4.761, "optical_permittivity_zz": 3.267, "gap_ev": {"r2scan": 2.792, "hse06": 3.954, "dielectric_dependent_pbe0": 5.262, "dielectric_dependent_pbe0_with_vibrations": 5.082}, "cations": {"Ga": {"anions_around": 4.326, "median_bond_angstrom": 1.874}, "Mg": {"anions_around": 5.0, "median_bond_angstrom": 2.062}}, "largest_force_left_ev_angstrom": 0.051, "structure_from_learned_potential": {"lattice_angstrom": [[11.621, 0.0, 0.0], [0.0, 11.621, 0.0], [0.0, 0.0, 11.621]], "sites_fractional": [["Ga", 0.6065, 0.5721, 0.7045], ["O", 0.8881, 0.3509, 0.5925], ["O", 0.3765, 0.733, 0.1785], ["O", 0.1942, 0.9561, 0.6232], ["Ga", 0.9328, 0.3957, 0.9545], ["Ga", 0.6056, 0.6101, 0.1179], ["O", 0.8359, 0.0407, 0.3887], ["Ga", 0.3907, 0.1229, 0.1488], ["Ga", 0.2169, 0.269, 0.0009], ["Ga", 0.28, 0.1479, 0.44], ["Ga", 0.2182, 0.9974, 0.9929], ["O", 0.7459, 0.2648, 0.7533], ["O", 0.3708, 0.4648, 0.187], ["O", 0.001, 0.931, 0.2677], ["O", 0.2278, 0.1855, 0.5885], ["Ga", 0.634, 0.2138, 0.2438], ["Ga", 0.3247, 0.6011, 0.1099], ["O", 0.4887, 0.1974, 0.6312], ["Ga", 0.3017, 0.8939, 0.7319], ["Ga", 0.1593, 0.6383, 0.7112], ["O", 0.8203, 0.7382, 0.9182], ["Ga", 0.1786, 0.9612, 0.2834], ["O", 0.9745, 0.7212, 0.1486], ["O", 0.1966, 0.5328, 0.8352], ["O", 0.4339, 0.8587, 0.9098], ["O", 0.3441, 0.2727, 0.3764], ["O", 0.8035, 0.0666, 0.702], ["Mg", 0.6172, 0.8235, 0.6461], ["O", 0.4586, 0.547, 0.7632], ["O", 0.0971, 0.3725, 0.9833], ["Mg", 0.0483, 0.5682, 0.2271], ["O", 0.7822, 0.7644, 0.4043], ["O", 0.1695, 0.5978, 0.1031], ["Ga", 0.0218, 0.8677, 0.1229], ["O", 0.941, 0.2698, 0.3755], ["O", 0.9274, 0.4523, 0.2002], ["O", 0.9867, 0.1936, 0.1512], ["O", 0.6909, 0.9484, 0.9584], ["O", 0.6477, 0.4299, 0.6349], ["Ga", 0.0539, 0.8529, 0.8513], ["Ga", 0.7277, 0.0861, 0.8474], ["O", 0.3935, 0.0363, 0.4724], ["O", 0.5971, 0.4562, 0.0886], ["Ga", 0.4847, 0.0336, 0.6019], ["Ga", 0.6709, 0.7943, 0.917], ["Ga", 0.8912, 0.2063, 0.6733], ["Mg", 0.4495, 0.8477, 0.0776], ["Ga", 0.676, 0.9756, 0.1171], ["Ga", 0.7717, 0.6378, 0.5053], ["Ga", 0.8836, 0.9376, 0.6519], ["O", 0.5864, 0.7282, 0.7972], ["O", 0.2048, 0.8993, 0.8694], ["O", 0.1351, 0.4078, 0.2653], ["O", 0.1534, 0.7206, 0.5731], ["O", 0.2966, 0.7305, 0.7484], ["O", 0.8423, 0.5076, 0.4374], ["Ga", 0.4275, 0.702, 0.8409], ["O", 0.897, 0.6412, 0.6041], ["O", 0.8106, 0.3403, 0.036], ["Ga", 0.4626, 0.3772, 0.0875], ["Ga", 0.4732, 0.9884, 0.3359], ["O", 0.5908, 0.1022, 0.3477], ["O", 0.7871, 0.8238, 0.7044], ["O", 0.1914, 0.8383, 0.3862], ["O", 0.0072, 0.9681, 0.7512], ["Ga", 0.8037, 0.419, 0.7179], ["Ga", 0.6273, 0.2742, 0.6423], ["O", 0.5048, 0.2364, 0.1535], ["Ga", 0.111, 0.0921, 0.654], ["Ga", 0.9931, 0.5436, 0.5193], ["O", 0.978, 0.1111, 0.5641], ["O", 0.997, 0.9268, 0.9798], ["O", 0.5845, 0.645, 0.2753], ["O", 0.1782, 0.9187, 0.1276], ["Ga", 0.852, 0.1876, 0.0762], ["O", 0.4567, 0.8986, 0.6776], ["Ga", 0.1128, 0.8645, 0.5252], ["O", 0.9624, 0.5518, 0.9733], ["Ga", 0.4387, 0.7024, 0.3223], ["Ga", 0.6609, 0.7829, 0.3038], ["O", 0.3448, 0.0668, 0.7697], ["Ga", 0.8746, 0.662, 0.0445], ["Mg", 0.0057, 0.0879, 0.8841], ["O", 0.3321, 0.0303, 0.2655], ["O", 0.6333, 0.6658, 0.5738], ["Ga", 0.8791, 0.8864, 0.3592], ["O", 0.0397, 0.2009, 0.752], ["Ga", 0.2015, 0.675, 0.4276], ["Ga", 0.773, 0.4347, 0.1649], ["O", 0.3887, 0.5976, 0.9645], ["Ga", 0.1195, 0.5349, 0.9713], ["O", 0.7201, 0.34, 0.2866], ["Ga", 0.2784, 0.3526, 0.2636], ["O", 0.6303, 0.9804, 0.5568], ["O", 0.0276, 0.7107, 0.7917], ["O", 0.1359, 0.0863, 0.3788], ["O", 0.7632, 0.5917, 0.13], ["Ga", 0.3413, 0.2123, 0.7002], ["O", 0.7256, 0.125, 0.1455], ["O", 0.2717, 0.2353, 0.1457], ["Ga", 0.8136, 0.3477, 0.4414], ["O", 0.1529, 0.134, 0.9523], ["O", 0.575, 0.1097, 0.839], ["O", 0.3417, 0.6202, 0.4054], ["O", 0.1017, 0.5051, 0.628], ["Ga", 0.4584, 0.0149, 0.8749], ["O", 0.5912, 0.7489, 0.0495], ["O", 0.0649, 0.6072, 0.3897], ["O", 0.7119, 0.2325, 0.5077], ["Ga", 0.3496, 0.4631, 0.8443], ["O", 0.2794, 0.3403, 0.7604], ["O", 0.3695, 0.0475, 0.0112], ["Ga", 0.9787, 0.1197, 0.4067], ["O", 0.52, 0.8379, 0.366], ["Mg", 0.1032, 0.372, 0.737], ["O", 0.5233, 0.9759, 0.1655], ["O", 0.957, 0.8864, 0.5131], ["Ga", 0.8617, 0.6876, 0.7591], ["O", 0.7522, 0.8786, 0.2185], ["Ga", 0.7013, 0.0812, 0.4618], ["Ga", 0.0076, 0.322, 0.2381], ["O", 0.3597, 0.3537, 0.9668], ["O", 0.7577, 0.5612, 0.7754], ["O", 0.9404, 0.3967, 0.8015], ["O", 0.8541, 0.131, 0.931]]}, "structure_after_r2scan": {"lattice_angstrom": [[11.499, -0.236, 0.225], [-0.236, 11.459, 0.246], [0.225, 0.246, 11.96]], "sites_fractional": [["Ga", 0.6066, 0.5731, 0.7118], ["O", 0.9045, 0.372, 0.5731], ["O", 0.3727, 0.7306, 0.179], ["O", 0.1976, 0.958, 0.6309], ["Ga", 0.9238, 0.4021, 0.9368], ["Ga", 0.6069, 0.6122, 0.1208], ["O", 0.8453, 0.036, 0.3972], ["Ga", 0.3805, 0.1196, 0.1458], ["Ga", 0.2045, 0.2664, 0.0105], ["Ga", 0.2849, 0.1433, 0.4427], ["Ga", 0.2148, 0.9945, 0.9906], ["O", 0.7588, 0.2751, 0.7356], ["O", 0.3702, 0.4627, 0.1824], ["O", 0.0035, 0.9196, 0.2752], ["O", 0.2386, 0.1861, 0.5882], ["Ga", 0.6289, 0.2079, 0.2292], ["Ga", 0.3226, 0.6002, 0.1092], ["O", 0.4944, 0.1948, 0.628], ["Ga", 0.3009, 0.9004, 0.7415], ["Ga", 0.1644, 0.6403, 0.7154], ["O", 0.8251, 0.7415, 0.915], ["Ga", 0.1739, 0.9585, 0.285], ["O", 0.9778, 0.7164, 0.1451], ["O", 0.1949, 0.5288, 0.839], ["O", 0.4301, 0.8636, 0.9113], ["O", 0.3471, 0.2695, 0.368], ["O", 0.8069, 0.0687, 0.7129], ["Mg", 0.622, 0.8281, 0.6494], ["O", 0.4572, 0.5528, 0.7677], ["O", 0.0865, 0.3675, 0.9784], ["Mg", 0.0453, 0.568, 0.2373], ["O", 0.7814, 0.7642, 0.4083], ["O", 0.1657, 0.5904, 0.1045], ["Ga", 0.014, 0.8708, 0.1289], ["O", 0.9363, 0.2694, 0.3716], ["O", 0.9271, 0.452, 0.1986], ["O", 0.9839, 0.1922, 0.148], ["O", 0.693, 0.9511, 0.9547], ["O", 0.6517, 0.4368, 0.6345], ["Ga", 0.0438, 0.8504, 0.858], ["Ga", 0.7297, 0.0878, 0.8525], ["O", 0.397, 0.0313, 0.4679], ["O", 0.5959, 0.4603, 0.0819], ["Ga", 0.4895, 0.0333, 0.5894], ["Ga", 0.6745, 0.7947, 0.9161], ["Ga", 0.8998, 0.2182, 0.6741], ["Mg", 0.4469, 0.8488, 0.0742], ["Ga", 0.6741, 0.9687, 0.1115], ["Ga", 0.7619, 0.6246, 0.5041], ["Ga", 0.8905, 0.9473, 0.6577], ["O", 0.5885, 0.7374, 0.8009], ["O", 0.1982, 0.8925, 0.8771], ["O", 0.1327, 0.4036, 0.2671], ["O", 0.1623, 0.7204, 0.5762], ["O", 0.2976, 0.7348, 0.7541], ["O", 0.797, 0.5097, 0.4115], ["Ga", 0.4271, 0.7089, 0.8448], ["O", 0.8818, 0.6023, 0.6098], ["O", 0.8091, 0.3454, 0.0344], ["Ga", 0.4593, 0.3786, 0.0828], ["Ga", 0.4726, 0.9815, 0.3295], ["O", 0.596, 0.0964, 0.3417], ["O", 0.7946, 0.8207, 0.6989], ["O", 0.1922, 0.835, 0.389], ["O", 0.0093, 0.9737, 0.7589], ["Ga", 0.8111, 0.4383, 0.7017], ["Ga", 0.6354, 0.2767, 0.637], ["O", 0.4989, 0.2344, 0.1477], ["Ga", 0.1143, 0.0948, 0.6588], ["Ga", 0.0004, 0.5159, 0.5393], ["O", 0.9805, 0.1168, 0.5715], ["O", 0.9905, 0.9254, 0.9845], ["O", 0.582, 0.6437, 0.2722], ["O", 0.1719, 0.9252, 0.1307], ["Ga", 0.8533, 0.1919, 0.0709], ["O", 0.4584, 0.9086, 0.6847], ["Ga", 0.1277, 0.8672, 0.53], ["O", 0.9633, 0.5565, 0.9654], ["Ga", 0.4353, 0.6972, 0.3173], ["Ga", 0.6664, 0.7809, 0.3038], ["O", 0.3373, 0.0699, 0.7815], ["Ga", 0.8804, 0.6653, 0.0401], ["Mg", 0.0049, 0.0903, 0.8842], ["O", 0.3304, 0.0257, 0.2683], ["O", 0.6342, 0.6707, 0.5839], ["Ga", 0.8933, 0.8822, 0.3862], ["O", 0.0454, 0.2078, 0.7494], ["Ga", 0.1961, 0.6678, 0.4354], ["Ga", 0.7739, 0.4363, 0.1602], ["O", 0.3825, 0.6, 0.9644], ["Ga", 0.1194, 0.5318, 0.977], ["O", 0.7176, 0.331, 0.2744], ["Ga", 0.2747, 0.3475, 0.2623], ["O", 0.6366, 0.9818, 0.5531], ["O", 0.0249, 0.7154, 0.7811], ["O", 0.1367, 0.0808, 0.3879], ["O", 0.7645, 0.595, 0.1291], ["Ga", 0.3466, 0.213, 0.6998], ["O", 0.7211, 0.1223, 0.1346], ["O", 0.2594, 0.2289, 0.1496], ["Ga", 0.8077, 0.3537, 0.4238], ["O", 0.1504, 0.1325, 0.9521], ["O", 0.5789, 0.1232, 0.8433], ["O", 0.3318, 0.6099, 0.3994], ["O", 0.1187, 0.5049, 0.6364], ["Ga", 0.4572, 0.0236, 0.8756], ["O", 0.5871, 0.749, 0.0451], ["O", 0.0578, 0.5901, 0.4045], ["O", 0.7172, 0.2342, 0.5042], ["Ga", 0.3475, 0.4623, 0.8484], ["O", 0.2896, 0.3401, 0.7607], ["O", 0.3675, 0.0469, 0.013], ["Ga", 0.9838, 0.1261, 0.4175], ["O", 0.5201, 0.8318, 0.3641], ["Mg", 0.1167, 0.3763, 0.751], ["O", 0.5201, 0.9719, 0.164], ["O", 0.9687, 0.8872, 0.5256], ["Ga", 0.8602, 0.6854, 0.758], ["O", 0.7527, 0.8721, 0.2032], ["Ga", 0.7052, 0.0851, 0.451], ["Ga", 0.0036, 0.3195, 0.2311], ["O", 0.352, 0.3538, 0.9714], ["O", 0.7503, 0.5588, 0.7886], ["O", 0.9429, 0.4064, 0.7885], ["O", 0.8565, 0.146, 0.927]]}, "run_times": ["r²SCAN and HSE06 on the channel's crystal in our DFT code (8 atoms): 44 s on 16 vCPUs (Intel Xeon).", "melt, quench and vibrations of the glass with PET-MAD, 6 runs (125 atoms): 1,055 to 1,255 s each on 4 vCPUs (Intel Xeon).", "r²SCAN relaxation of the glass in our DFT code, 6 runs (125 atoms): 165 to 654 s each on 16 vCPUs (AMD EPYC, Intel Xeon).", "levels of the glass in our DFT code, once with HSE06 and twice with dielectric-dependent PBE0, 6 runs (125 atoms): 412 to 789 s each on 16 vCPUs (AMD EPYC, Intel Xeon).", "melt and quench of the insulator on the channel with PET-MAD, 10 runs (256 atoms): 844 to 1,543 s each on 16 vCPUs (AMD EPYC, Intel Xeon).", "r²SCAN relaxation of the stack in our DFT code, 10 runs (256 atoms): 254 to 946 s each on 16 vCPUs (AMD EPYC, Intel Xeon)."]}